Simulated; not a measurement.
{"formula": "Ta6Fe16Si7", "space_group": "Fm-3m", "property": "relaxed structure and formation energy", "method": {"name": "r²SCAN", "program": "dft", "known_error": "On magnetic metals in our tests, it missed measured formation enthalpies by 0.08 eV per atom and volumes by 2% on average. Its competing phases and elements may have used one too. Put on one zero, their energies agreed within 0.13 meV per atom in nine of ten, but about one magnetic run in fifty ended in another state."}, "notes": ["A learned potential took the relaxation's first steps, and DFT finished it. No distortion of lower symmetry was looked for, except any that an order of spins or orbitals brings, so the crystal may be unstable against one.", "The values with spin–orbit coupling rest on a further run, with no atom moved and the spins started along c. All the others leave it out.", "The hull is built from a list of measured and predicted phases of these elements, in the same method. Most of those were relaxed by a learned potential and then loosely by DFT, which in a few left the potential's cell as it was.", "In our tests the cohesive energies of 22 transition metals missed by 0.4 eV per atom on average, and a compound carries its elements' errors in proportion.", "The states at the Fermi level are averaged over about 0.1 eV.", "A label such as Fe1 counts that element's sites, in the structure's order.", "The formation energy is relative to bcc Ta, ferromagnetic bcc Fe and diamond Si.", "Our list of phases has no other structure of this formula, so none was compared.", "r²SCAN puts the magnetic metals Cr, Fe and Co too low in energy beside many of their compounds, so one that has been made can seem unstable, most of all where that element is among its competing phases. In our tests, the formation energies of CoSb, Co₂P, Zr₂Co, HfCo₂, FeGe, FeSi and Cr₃Si lay about 0.1 to 0.2 eV per atom above measured ones, but those of Pt's alloys with Cr or Fe (CrPt₃, FePt, FePt₃ and Fe₃Pt) lay about as far below.", "r²SCAN can give a metal moments that are too large, or that the real one lacks, and can choose the wrong order."], "caution": "Some of these results are doubtful; see the notes after them.", "structure": {"cell": {"a": 11.327}, "sites": [["Ta", "24e", 0.3031, 0, 0], ["Fe", "32f", 0.1191, 0.1191, 0.1191], ["Fe", "32f", 0.329, 0.329, 0.329], ["Si", "4a", 0, 0, 0], ["Si", "24d", 0, 0.25, 0.25]], "relaxed_in": "r²SCAN", "before_relaxation": {"source": "a calculated one from the Materials Project", "space_group": "Fm-3m", "cell": {"a": 11.106}, "sites": [["Ta", "24e", 0.2943, 0, 0], ["Fe", "32f", 0.1202, 0.1202, 0.1202], ["Fe", "32f", 0.3263, 0.3263, 0.3263], ["Si", "4a", 0, 0, 0], ["Si", "24d", 0, 0.25, 0.25]]}}, "values": {"formation_energy_eV_per_atom": -0.31, "energy_above_hull_meV_per_atom": 54, "cohesive_energy_eV_per_atom": 5.66, "band_gap_eV": 0.0, "states_at_fermi_level_per_eV_per_atom": 0.55, "unenhanced_sommerfeld_coefficient_mJ_per_K2_per_mol_of_atoms": 1.31, "density_g_per_cm3": 9.94, "volume_Å3_per_atom": 12.53, "magnetic_order": "antiferromagnetic", "kind_of_order_is_decided_in_this_method": true, "net_moment_μB_per_formula_unit": 0.0, "formation_energy_with_spin_orbit_eV_per_atom": -0.312, "band_gap_with_spin_orbit_eV": 0.0, "states_at_fermi_level_with_spin_orbit_per_eV_per_atom": 0.56, "dimensions_of_bonding": 3, "is_polar": false, "nearest_neighbours_Å": {"Fe–Si": 2.31, "Ta–Fe": 2.75}, "neighbours": {"Ta": "8 Fe (4 at 2.75 and 4 at 2.83 Å), 4 Si at 2.89 Å and 4 Ta at 3.15 Å", "Fe1": "4 Si (1 at 2.34 and 3 at 2.49 Å), 6 Fe (3 at 2.52 and 3 at 2.70 Å) and 3 Ta at 2.83 Å", "Fe2": "3 Si at 2.31 Å, 6 Fe (3 at 2.52 and 3 at 2.53 Å) and 3 Ta at 2.75 Å [icosahedron]", "Si1": "8 Fe at 2.34 Å [cube]", "Si2": "8 Fe (4 at 2.31 and 4 at 2.49 Å) and 4 Ta at 2.89 Å [icosahedron]"}, "lowest_mixture_of_other_formulas": [{"formula": "TaFeSi", "space_group": "Pnma", "share_of_atoms": 0.621, "formation_energy_eV_per_atom": -0.527, "structure_is_from": "the Materials Project"}, {"formula": "Fe10Si", "space_group": "C2/m", "share_of_atoms": 0.379, "formation_energy_eV_per_atom": -0.097, "structure_is_by_analogy": true}], "energy_above_that_mixture_meV_per_atom": 54}, "notes_on_the_results": {"notes": ["The relaxed crystal is itself among the listed phases, one from the Materials Project, and the Materials Project or the COD lists a sample in its space group.", "In its magnetic order, a distortion strains the crystal by up to 0.5% and shifts atoms by up to 0.05 Å, which is averaged out in the structure that is given."]}, "run_times": {"relaxation_and_ground_state": ["The learned potential PET-OMat, first guess at the structure, which DFT may not use (29 atoms): 12 s on 4 vCPUs (Intel Xeon).", "r²SCAN single point (29 atoms, 3×3×3 k-mesh, spin-polarised): 42 s on 4 vCPUs (AMD EPYC).", "r²SCAN single point, 19 runs (spin-polarised, light settings): from 21 s to 18 min (both of those: 29 atoms, 5×5×5 k-mesh) on 16 vCPUs (AMD EPYC), summing to 2.3 h.", "r²SCAN single point, 11 runs (spin-polarised, light settings): from 2.5 min to 21 min (both of those: 29 atoms, 5×5×5 k-mesh) on 32 vCPUs, summing to 79 min.", "r²SCAN relaxation, 5 runs: from 14 s (29 atoms, 5×5×5 k-mesh, 6 steps) to 2.3 min (58 atoms, 64 k-points, spin-polarised, 6 steps) on 16 vCPUs (AMD EPYC), summing to 5.8 min.", "r²SCAN single point (29 atoms, 5×5×5 k-mesh, light settings): 15 s on 4 vCPUs (AMD EPYC).", "r²SCAN single point, 45 runs (spin-polarised): from 10 s to 2.7 min (both of those: 29 atoms, 5×5×5 k-mesh, light settings) on 16 vCPUs, summing to 34 min.", "r²SCAN single point, with its SCF unconverged, 10 runs (spin-polarised, light settings): from 5.8 min (58 atoms, 64 k-points) to 28 min (29 atoms, 5×5×5 k-mesh) on 16 vCPUs (AMD EPYC), summing to 1.9 h.", "r²SCAN single point with band energies (58 atoms, 150 k-points, bands at 58 k-points, spin-polarised): 3.5 min on 16 vCPUs (AMD EPYC).", "r²SCAN single point with density of states (58 atoms, 32 k-points, 256-point k-mesh for the density of states, spin-polarised): 86 s on 16 vCPUs (AMD EPYC).", "r²SCAN+SOC single point with density of states (58 atoms, 32 k-points, 256-point k-mesh for the density of states): 76 min on 16 vCPUs (AMD EPYC).", "Together these used 141 vCPU-hours."]}}